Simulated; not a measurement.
{"formula": "BaAs2O6", "space_group": "P-31m", "property": "orbital make-up of the electronic states", "method": {"name": "r²SCAN, with Löwdin's projections of the states", "program": "our DFT code", "known_error": "In our tests on 61 crystals, our DFT code and VASP agreed within 0.05 eV on a centre and 1 point on a share nine times in ten, but another choice of orbitals often changes a share by 10 to 60% of itself, and typically moves a centre by 0.1 eV, or by 0.3 for an early metal's d and 0.7 for a metal's p."}, "notes": ["Our DFT code projects the states on free atoms' orbitals, made orthogonal by Löwdin's method, and our own script averages over energy, so counts and shares are approximate.", "A shell's centre is the mean energy of the middle 80% of its filled states, over all its element's atoms, and its marks are the means around their 10% and 90% points. Its count includes its share of the bonds, so a formally empty shell has one too.", "What a shell has below the lowest energy that is counted, as in the 2s bands of N, O and F, is left out, so its count can be short.", "Energies are from the valence-band top, and states are counted down to −12 eV, or −17 for Ba 5p and As 4s. A shell may have gaps between its marks, so its centre is a mean and needn't be a level. Weight in a distant band can pull a mark far out, and the centre too.", "The shares of the highest filled and the lowest empty state are means over any states that are degenerate with them. Those within 0.3 eV can differ, since a flatter band nearby can outweigh that state.", "The empty d shell of Ba is projected on for the shares, and not for the counts.", "The d shell of Ba is wide enough to take in part of the neighbours' states, so its weight in the filled states can be too high.", "These states are calculated without spin–orbit coupling, which would split Ba 5p.", "The remaining notes are on the crystal's structure and ground state.", "The gap in r²SCAN is typically 20 to 30% too narrow, by our tests."], "caution": "Some of these results are doubtful; see the notes after them.", "values": {"filled_shells": {"Ba 5p": {"electrons_per_atom": 5.9, "centre_eV": -9.68, "lower_mark_eV": -10.0, "upper_mark_eV": -7.9}, "As 4s": {"electrons_per_atom": 0.7, "centre_eV": -9.05, "lower_mark_eV": -10.9, "upper_mark_eV": -6.8}, "As 4p": {"electrons_per_atom": 1.2, "centre_eV": -4.84, "lower_mark_eV": -6.6, "upper_mark_eV": -2.9}, "O 2p": {"electrons_per_atom": 5.0, "centre_eV": -2.09, "lower_mark_eV": -6.3, "upper_mark_eV": -0.3}}, "shares_within_0.3_eV_of_the_valence_band_top_percent": {"O 2p": 97, "Ba 5d": 1, "the rest": 2}, "shares_within_0.3_eV_of_the_conduction_band_bottom_percent": {"As 4s": 28, "O 2p": 27, "Ba 5d": 2, "the rest": 43}, "shares_of_the_highest_filled_state_percent": {"O 2p": 97, "the rest": 3}, "shares_of_the_lowest_empty_state_percent": {"As 4s": 26, "O 2p": 24, "Ba 5d": 1, "the rest": 49}}, "structure": {"cell": {"a": 4.898, "c": 5.867}, "sites": [["Ba", "1a", 0, 0, 0], ["As", "2d", "1/3", "2/3", 0.5], ["O", "6k", 0.3873, 0, 0.3221]], "relaxed_in": "r²SCAN", "starting_structure": "a calculated one from the Open Quantum Materials Database"}, "ground_state": {"method": "r²SCAN", "program": "our DFT code", "energy_above_hull_meV_per_atom": 0, "magnetic_order": "none"}, "notes_on_the_results": {"notes": ["The highest energy at which Ba 5p holds most of the states is −9.37 eV, with no empty range between that and the next filled states.", "The rest of the states lies in shells that aren't named, such as most elements' outer s, or in no orbital, as between the atoms. At the conduction-band bottom it is so large that the named shells are a poor description. Most metals' empty p shells aren't projected on, so their neighbours' counts and shares take in part of that weight."]}, "run_times": {"this_property": ["Our DFT code, r²SCAN single point with density of states, 2 runs (9 atoms, 180 k-points, 1,690-point k-mesh for the density of states): 9 to 10 s each on 16 vCPUs (AMD EPYC).", "Of these, the runs added for the analysis of the shells (methods run: r²SCAN) used 2.7 vCPU-minutes.", "Of these, the runs added for the analysis of the band edges (methods run: r²SCAN) used 2.4 vCPU-minutes.", "A calculation may also rest on runs that weren't added for it."]}}